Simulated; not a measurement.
{"formula": "ZrNi9In2", "space_group": "R-3m", "property": "vacancy", "of": {"defect": "Ni vacancy", "site": ["Ni", "3b", 0, 0, 0.5], "charge": 0}, "method": {"name": "r²SCAN supercell, relaxed in a fixed cell", "program": "dft", "known_error": "In 25 pure metals the vacancy's energy was 0.3 eV from the measured one on average and up to 1.1 eV off; no alloy or metallic compound was checked, and of magnetic compounds only two oxides, whose O vacancies were 0.3 and 0.9 eV too high."}, "notes": ["It is in a ferromagnetic supercell of 48 atoms that repeats every 9.6 Å.", "An element's sites are numbered in the order in which the structure lists them."], "caution": "Some of these results are doubtful; see the notes after them.", "structure": {"cell": {"a": 4.794, "c": 23.424}, "sites": [["Zr", "3a", 0, 0, 0], ["Ni", "3b", 0, 0, 0.5], ["Ni", "6c", 0, 0, 0.334], ["Ni", "18h", 0.1653, 0.8347, 0.2506], ["In", "6c", 0, 0, 0.1393]], "relaxed_in": "r²SCAN", "starting_structure": "a calculated one from the Alexandria database"}, "values": {"formation_energy_with_its_atom_put_in_its_element_eV": 0.86, "the_same_with_no_atom_moved_eV": 0.9, "element_as": "ferromagnetic fcc Ni (space group Fm-3m)", "change_of_net_moment_muB": 0.6}, "ground_state": {"method": "r²SCAN", "program": "dft", "energy_above_hull_meV_per_atom": 49, "magnetic_order": "ferromagnetic"}, "notes_on_the_results": {"notes": ["Of the sites that DFT relaxed, the cheapest is Ni1.", "Relaxing moves the nearest atoms: 6 Ni by 0.04 Å inwards; 6 In by 0.01 Å inwards.", "A learned potential (PET-OMat) gave DFT its first guesses, and found no other low minimum by pushing the atoms around this vacancy. Also relaxed: Ni3, 0.38 eV higher (its largest move is Ni's 0.11 Å); Ni2, 0.58 eV higher (its largest move is Ni's 0.12 Å). That comparison is only on the relaxation's coarser k-points.", "The crystal lies above a mixture that has elemental Ni, so Ni's chemical potential in it may be above the element's, which would raise the energy by as much.", "The remaining notes are on the crystal's structure and ground state.", "DFT often gives a metal weak moments that the real one lacks, so this one's may not be real."]}, "run_times": {"this_property": ["The learned potential PET-OMat, relaxations of a supercell with a vacancy (47 atoms, 3 defect positions): 45 s on 16 vCPUs (AMD EPYC).", "r²SCAN relaxation in a fixed cell, 4 runs (3×3×3 k-mesh, spin-polarised): from 26 s to 89 s (both of those: 47 atoms, 4 steps) on 16 vCPUs, summing to 3.2 min.", "r²SCAN single point, 5 runs (spin-polarised): from 19 s (12 atoms, 864 k-points) to 83 s (47 atoms, 6×6×6 k-mesh) on 16 vCPUs (AMD EPYC), summing to 3.6 min.", "r²SCAN single point (12 atoms, 108 k-points, spin-polarised): 11 s on 4 vCPUs (Intel Xeon).", "Together these used 2.0 vCPU-hours.", "Its runs, timed or not, include those on the perfect crystal, but not any shared ones behind its element's energy."]}}